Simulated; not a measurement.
{"formula": "MnVSbO6", "space_group": "Pbcn", "property": "effective masses", "method": {"name": "r²SCAN+U without spin–orbit coupling or phonons, as the bare bands' conductivity masses, averaged over each edge's carriers at 300 K", "program": "The DFT code and BoltzTraP2 26.3.1", "known_error": "We have no test on magnets, whose masses depend strongly on the functional and the U."}, "notes": ["A carrier's mass is the harmonic mean over directions.", "The distance to the next band is the least at one k-point, among the states within 0.1 eV of the edge.", "A density-of-states mass is that of one band with both spins which would hold as many carriers.", "The moments are held in their order, which a real crystal may have lost at 300 K. Another order, even of nearly the same energy, can halve or double a heavy mass.", "Values are capped at 50 mₑ. A heavier mass is only rough, and the interpolation's noise can make it far too light.", "These masses can depend strongly on the U, and with the same U two codes differed by a quarter in one of our tests. Real carriers in such a crystal may hop as small polarons, which are left out.", "Coordinates of k are in the reciprocal axes of the conventional cell.", "The remaining notes are on the crystal's structure and ground state.", "In our tests on oxides of divalent Mn or Ni, the gap in r²SCAN with a U was mostly too narrow, by up to 1.8 eV.", "r²SCAN+U can choose the wrong magnetic order, or give one to a crystal that really has none."], "caution": "Some of these results are doubtful; see the notes after them.", "values": {"electron_mass_mₑ": 1.5, "electron_masses_by_direction_mₑ": {"along c": 1.1, "along a": 1.5, "along b": 2.1}, "electron_density_of_states_mass_mₑ": 0.86, "effective_density_of_conduction_states_at_300_K_per_cm3": 2e+19, "conduction_bottom_at": "Γ", "distance_to_the_next_conduction_band_of_its_spin_eV": 0.0, "distance_to_the_conduction_bottom_of_the_other_spin_eV": 0.45, "hole_mass_mₑ": 2.5, "hole_masses_by_direction_mₑ": {"along a": 1.4, "along c": 2.0, "along b": "over 50"}, "hole_density_of_states_mass_mₑ": 4.1, "effective_density_of_valence_states_at_300_K_per_cm3": 2.1e+20, "valence_top_at": "near k = (0.17, 0.42, 0.37)", "distance_to_the_next_valence_band_of_its_spin_eV": 0.0, "distance_to_the_valence_top_of_the_other_spin_eV": 1.69}, "structure": {"cell": {"a": 4.658, "b": 17.191, "c": 4.96}, "sites": [["Mn", "4c", 0, 0.0583, 0.25], ["V", "4c", 0, 0.3983, 0.25], ["Sb", "4c", 0, 0.7184, 0.25], ["O", "8d", 0.204, 0.3673, 0.5573], ["O", "8d", 0.2453, 0.2947, 0.0752], ["O", "8d", 0.2485, 0.4571, 0.1111]], "relaxed_in": "r²SCAN+U (U = 1.7 eV on Mn and 1 eV on V)", "starting_structure": "a measured one from the Crystallography Open Database"}, "ground_state": {"method": "r²SCAN+U", "program": "dft", "energy_above_hull_meV_per_atom": 0, "magnetic_order": "ferromagnetic", "kind_of_order_is_decided_in_this_method": false}, "notes_on_the_results": {"notes": ["Holes, whose edge lies at a point near k = (0.17, 0.42, 0.37): 1.44 mₑ along a, 1.97 along c and 200 along b, with a harmonic mean of 2.48. Their density-of-states mass, that of one band with both spins which would hold as many carriers as all their valleys do, is 4.14 mₑ. At the edge's own wavevector, the next band of its spin lies 0.24 eV lower. Among the states within 0.1 eV of the edge, that vertical distance falls to zero. The other spin's edge lies about 1.69 eV lower.", "The gap of these bands, 1.22 eV, is well under HSE06's, 2.08, but HSE06 can overstate the gaps of such compounds, so either may be the nearer.", "The remaining notes are on the crystal's structure and ground state.", "The magnetic order is undecided, since the lowest states are too close to rank with confidence."]}, "run_times": {"this_property": ["r²SCAN+U single point with band energies, 9 runs (36 atoms, 112 k-points, spin-polarised): from 26 s (bands at 1 k-point) to 1.9 min (bands at 199 k-points) on 16 vCPUs (AMD EPYC), summing to 13 min.", "BoltzTraP2, band interpolation and Boltzmann transport (36 atoms, 10 bands, 649 irreducible k-points): 15 s on 4 vCPUs (AMD EPYC).", "Together these used 3.5 vCPU-hours."]}}